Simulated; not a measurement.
{"formula": "SbBrO2F6", "space_group": "P2/c", "property": "band gap", "method": {"name": "HSE06, without phonons or spin–orbit coupling, but for the values that name the coupling", "program": "dft", "known_error": ""}, "notes": ["The change that spin–orbit coupling makes to the gap is from HSE06 made self-consistent with it.", "Coordinates of k are in the reciprocal axes of the conventional cell."], "structure": {"cell": {"a": 7.094, "b": 5.742, "c": 9.725, "beta": 132.84}, "sites": [["Sb", "2e", 0, 0.0198, 0.25], ["Br", "2f", 0.5, 0.6391, 0.25], ["O", "4g", 0.3569, 0.4833, 0.0673], ["F", "4g", 0.1451, 0.2426, 0.2044], ["F", "4g", 0.1395, 0.2265, 0.7083], ["F", "4g", 0.301, 0.0129, 0.5086]], "relaxed_in": "r²SCAN+rVV10", "starting_structure": "a measured one from the Crystallography Open Database"}, "values": {"band_gap_eV": 3.75, "gap_type": "indirect, but nearly direct", "valence_top_at": "zone-boundary point k = (0.5, 0.5, 0)", "conduction_bottom_at": "zone-boundary point k = (0.5, 0, 0)", "least_direct_gap_eV": 3.78, "least_direct_gap_at": "zone-boundary point k = (0.5, 0.5, 0)", "band_gap_with_spin_orbit_eV": 3.75, "least_direct_gap_with_spin_orbit_eV": 3.78}, "ground_state": {"method": "r²SCAN+rVV10", "program": "dft", "energy_above_hull_meV_per_atom": 53, "band_gap_eV": 2.51, "band_gap_with_spin_orbit_eV": 2.51, "magnetic_order": "none"}, "notes_on_the_results": {"notes": ["The remaining notes are on the crystal's structure and ground state.", "Its volume ends 5% smaller than in the measured structure from which it began. The calculation leaves out thermal and zero-point expansion."]}, "run_times": {"this_property": ["HSE06 single point with band energies, 2 runs (20 atoms): 20 s (18 k-points, bands at 2 k-points) and 22 s (36 k-points, bands at 8 k-points) on 16 vCPUs (AMD EPYC).", "HSE06+SOC single point with band energies (20 atoms, 18 k-points, bands at 2 k-points): 75 s on 32 vCPUs (AMD EPYC).", "Together these used 51 vCPU-minutes."]}}